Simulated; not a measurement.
{"formula": "AsI3", "space_group": "P-31m", "property": "refractive index and optical absorption", "method": {"name": "r²SCAN+rVV10 by independent particles, moved to HSE06's gap, without excitons, local fields, phonons or spin–orbit coupling", "program": "dft", "known_error": "In our tests on 54 crystals with direct gaps over 1.2 eV, it missed the refractive index measured below the gap by 3% on average, while Abbe numbers were about a quarter too high, and absorption near the edge was often only half the measured."}, "notes": ["Local fields would lower the index and the absorption most for light polarised perpendicular to its layers. In our tests on four layered semiconductors, that index less the one within the layers was 0.2 to 0.6 too high, so a large birefringence may be half the real one, and a small one many times too small or of the wrong sign.", "The onsets share the error of HSE06's gap. In our tests on 150 semiconductors to which it gave 1 to 4 eV, HSE06 missed the measured gap by 0.3 eV on average, and was up to about 1 eV too narrow in ionic ones.", "Coordinates of k are in the reciprocal axes of the conventional cell.", "The remaining notes are on the crystal's structure and ground state.", "The gap of a halide in r²SCAN+rVV10 is typically 25 to 35% too narrow, by our tests.", "With spin–orbit coupling a gap in r²SCAN+rVV10 is usually too narrow, so it needn't be nearer the real one than the gap without."], "caution": "Some of these results are doubtful; see the notes after them.", "values": {"refractive_index_at_long_wavelengths": 2.97, "electronic_permittivity": 8.82, "refractive_index_at_589_nm": 3.54, "refractive_index_at_589_nm_by_polarisation": {"across c": 3.67, "along c": 3.29}, "birefringence_at_long_wavelengths": 0.181, "birefringence_at_589_nm": 0.379, "abbe_number": null, "onset_of_direct_absorption_at_1_per_μm_eV": 2.58, "onset_above_band_gap_eV": 0.06, "onset_of_direct_absorption_at_10_per_μm_eV": 2.63, "direct_absorption_at_589_nm_per_μm": 0, "efficiency_of_an_ideal_solar_cell_0.5_μm_thick_by_direct_absorption_percent": 10.6}, "measured": ["Measured on AsI3 (R-3): electronic permittivity 3.9 (along c).", "Measured on AsI3 (R-3): electronic permittivity 4.8 (in the basal plane).", "Measured on AsI3 (D0_5 type, R-3): refractive index 2.59 (single crystal, in the basal plane).", "Measured on AsI3 (D0_5 type, R-3): refractive index 2.23 (single crystal, along c).", "Measured on AsI3 (R-3): refractive index 2.59 (at 589 nm, greatest principal value)."], "structure": {"cell": {"a": 7.09, "c": 6.849}, "sites": [["As", "2c", "1/3", "2/3", 0], ["I", "6k", 0.3428, 0, 0.2434]], "relaxed_in": "r²SCAN+rVV10", "starting_structure": "a calculated one from the Alexandria database"}, "ground_state": {"method": "r²SCAN+rVV10", "program": "dft", "energy_above_hull_meV_per_atom": 10, "magnetic_order": "none"}, "notes_on_the_results": {"notes": ["Every transition is moved up by 0.43 eV, which makes the least direct gap 2.58 eV, as in HSE06. The band gap in HSE06 is 2.52 eV, and without phonons nothing is absorbed between the two.", "The transition across r²SCAN+rVV10's least direct gap, at a point near k = (0.15, 0, 0.5), is allowed: its Kane energy 2|p|²/m is 1.71 eV, as a mean over polarisations (2.2 across c and 0.76 along c).", "Up to 10 eV, the mean ε₂, smoothed by 0.1 eV, has peaks of 19 at 3.8 eV and 4.9 at 8.1 eV.", "The mean index rises by 1.0136 from 656 to 486 nm, for an Abbe number of 2.5, which doesn't count, since the crystal absorbs at or near those wavelengths.", "Sunlight (AM1.5G) offers 6.0 mA/cm² above the band gap of 2.52 eV, of which a film 500 nm thick on a mirror, with no reflection at its front, absorbs 5.2 by direct transitions. With only the radiative loss of a perfect absorber with that gap, a film's efficiency would be 10.6%.", "Spin–orbit coupling, which is left out, narrows the least direct gap by 0.40 eV, and may move the onsets by as much. A solar cell's efficiency could be far from this one.", "The remaining notes are on the crystal's structure and ground state.", "The crystal lies 10 meV per atom above another structure of this formula, a measured one (COD 9008097) in space group R-3, made of separate AsI₃ molecules."]}, "run_times": {"this_property": ["HSE06 single point with band energies (8 atoms, 4×4×4 k-mesh, bands at 3 k-points): 49 s on 16 vCPUs (Intel Xeon).", "r²SCAN+rVV10 single point with independent-particle optics (8 atoms, 4×4×4 k-mesh, 117 bands, k·p interpolation between the k-points): 39 s on 4 vCPUs (Intel Xeon).", "r²SCAN+rVV10 single point with independent-particle optics (8 atoms, 4×4×4 k-mesh, 1 k-point for the optics, 18 empty bands): 22 s on 4 vCPUs (Intel Xeon).", "Together these used 17 vCPU-minutes."]}}